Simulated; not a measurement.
{"formula": "NaNbO3", "space_group": "R3c", "property": "spontaneous polarisation and its reversal", "method": {"name": "r²SCAN, by the Berry phase along a path from a relaxed non-polar structure, at 0 K", "program": "The DFT code, with our own scripts for that structure, the path, the branch and the barrier", "known_error": "In our tests on 22 ferroelectric phases, the polarisation at 0 K was typically 28% from the one measured at finite temperature and usually too high, by half or more in all five with barriers under 5 meV per atom. At worst it was 6.6 times the measured one in SrBi₂Ta₂O₉ and 3.5 times in Sn₂P₂S₆, or 1.9 and 2.3 times other published values, which we took up only after seeing those misses. No measurement tests the barrier or the field."}, "notes": ["The polarisation is the change from the reference, a non-polar structure halfway to the reversed crystal, on the one branch that the Berry phase follows over 6 points of a path from there to the crystal, which are interpolated and not relaxed. It is the charge that this route carries, and one that moves other atoms, or turns whole molecules, can give another size or the opposite sign.", "The reference was relaxed with its symmetry held, and is given with its own axes, origin and order of sites.", "The shifts of the crystal's sites run from the reference to the crystal, and are measured from the mean of the O atoms.", "The reference is the top of the path. Another route could be easier.", "The ideal field comes from the path's steepest slope of the energy against the polarisation, with the whole crystal turning over at once. Real crystals switch at far lower fields, by moving the walls between domains, if they don't break down first.", "The remaining notes are on the crystal's structure and ground state.", "In a wide-gap oxide of Ti, V, Nb, Ta, Mo or W, the gap in r²SCAN is typically 0 to 15% below the measured edge of absorption, by our tests."], "caution": "Some of these results are doubtful; see the notes after them.", "values": {"spontaneous_polarisation_μC_per_cm2": 57.3, "switching_barrier_upper_bound_meV_per_atom": 10.9, "polar_well_depth_upper_bound_meV_per_atom": 10.9, "ideal_switching_field_upper_bound_MV_per_cm": 3.9, "its_components_along_the_axes_μC_per_cm2": {"c": 57.3}, "quanta_between_branches_μC_per_cm2": {"c": 184}, "shifts_along_the_polarisation_Å": {"Na": 0.37, "Nb": 0.22, "O": 0.0}, "reference_band_gap_eV": 2.5, "reference_energy_above_the_crystal_meV_per_atom": 10.9, "reference_structure": {"space_group": "R-3c", "cell": {"a": 5.493, "c": 13.585}, "sites": [["Na", "6a", 0, 0, 0.25], ["Nb", "6b", 0, 0, 0], ["O", "18e", 0.4337, 0, 0.25]]}}, "measured": ["Measured on NaNbO3 (phase not stated): spontaneous polarisation 12 μC/cm² (at the Curie temperature).", "Measured on NaNbO3 (Pbcm): spontaneous polarisation 11.7 μC/cm²."], "structure": {"cell": {"a": 5.488, "c": 13.77}, "sites": [["Na", "6a", 0, 0, 0], ["Nb", "6a", 0, 0, 0.2396], ["O", "18b", 0.0988, 0.3366, 0.3066]], "relaxed_in": "r²SCAN", "starting_structure": "a measured one from the Crystallography Open Database"}, "ground_state": {"method": "r²SCAN", "program": "dft", "energy_above_hull_meV_per_atom": 0, "magnetic_order": "none"}, "notes_on_the_results": {"notes": ["The path has a gap at every point that was calculated.", "The search went on to far references, which take a large shear, or a shift of over 1.2 Å for some atom or 0.56 Å as a root mean square. Their paths' values are printed only for comparison, since a real crystal may well not switch by so long a route.", "A far one, in space group C2/c, lies 771 meV per atom above the crystal. Its unrelaxed path's barrier is 806 meV per atom, and it carries 4.1 μC/cm²."]}, "run_times": {"this_property": ["r²SCAN relaxation, 2 runs (10 atoms): 8 s (108 k-points, 6 steps) and 16 s (72 k-points, 12 steps) on 4 vCPUs (AMD EPYC).", "r²SCAN relaxation (10 atoms, 192 k-points, 2 steps): 5 s on 16 vCPUs (AMD EPYC).", "r²SCAN single point, 2 runs (10 atoms): 9 s (7×7×7 k-mesh) and 14 s (384 k-points) on 4 vCPUs (AMD EPYC).", "r²SCAN single point with band energies, 3 runs (10 atoms): from 6 s (108 k-points, bands at 10 k-points) to 11 s (192 k-points, bands at 5 k-points) on 4 vCPUs, summing to 27 s.", "r²SCAN single point with band energies (10 atoms, 192 k-points, bands at 320 k-points): 9 s on 16 vCPUs (AMD EPYC).", "r²SCAN single point with Berry-phase polarisation, 7 runs (10 atoms): from 24 s (6×6×6 k-mesh) to 48 s (9×9×9 k-mesh) on 4 vCPUs, summing to 3.5 min.", "r²SCAN single point with Berry-phase polarisation, 10 runs (10 atoms, 9×9×9 k-mesh): 20 to 48 s each on 16 vCPUs (AMD EPYC), summing to 4.8 min.", "Together these used 1.7 vCPU-hours."]}}